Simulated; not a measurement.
{"formula": "NbO2", "space_group": "I4_1/a", "property": "relaxed structure and ground state", "method": {"name": "HSEsol", "program": "dft", "in_general": "The crystal is relaxed with density functional theory in a plane-wave PAW code, using HSEsol, a hybrid of PBEsol with a quarter of exact exchange at short range, with spin. DFT starts from a learned potential's guess (PET-MAD or PET-OMat) where that lies near the starting structure, and from the starting structure too where the guess goes far. A few collinear magnetic orders are tried wherever a moment survives, and the relaxation keeps the starting symmetry unless such an order lowers it. All this is at 0 K, for perfectly ordered crystals, without zero-point energy, spin–orbit coupling, a Hubbard U or long-range dispersion forces. Here r²SCAN relaxes each crystal first and searches its magnetic orders. HSEsol then relaxes it again on a coarser k-mesh, and its energy is corrected to the usual mesh by the change that r²SCAN shows between the two. In HSE06, where we tested it, that leaves an error of about 2 meV per atom in an insulator, and up to 20 in a metal. Where both functionals give a crystal no moments and a gap of over 0.15 eV, and r²SCAN shows that the coarser mesh displaces its structure, that is corrected in the same way.", "caveats": ["HSEsol keeps HSE06's screening length, which HSE06's authors chose partly by its agreement with 13 solids' measured band gaps, and this crystal may have been among them."]}, "values": {"volume_Å3_per_atom": 11.41, "density_g_per_cm3": 6.06, "formation_energy_eV_per_atom": -2.729, "band_gap_eV": 1.4, "least_direct_gap_eV": 1.54, "magnetic_order": "none"}, "structure": {"origin_choice": 2, "cell": {"a": 13.62, "c": 5.905}, "sites": [["Nb", "16f", 0.114, 0.1246, 0.4735], ["Nb", "16f", 0.1252, 0.385, 0.2209], ["O", "16f", 0.0129, 0.3743, -0.0073], ["O", "16f", 0.026, 0.3755, 0.502], ["O", "16f", 0.125, 0.0246, 0.7493], ["O", "16f", 0.1249, 0.013, 0.2557]], "relaxed_in": "HSEsol", "starting_structure": "a measured one from the Crystallography Open Database", "before_relaxation": {"space_group": "I4_1/a", "origin_choice": 2, "cell": {"a": 13.7, "c": 5.987}, "sites": [["Nb", "16f", 0.118, 0.125, 0.483], ["Nb", "16f", 0.125, 0.383, 0.234], ["O", "16f", 0.014, 0.37, 0.001], ["O", "16f", 0.029, 0.375, 0.501], ["O", "16f", 0.124, 0.03, 0.743], ["O", "16f", 0.132, 0.016, 0.253]]}}, "measured": ["Measured at an unlisted temperature: a = 13.700 Å and c = 5.987 Å (Arkiv foer Kemi 19, 435, 1962; COD 1538349). The relaxed volume is 2.5% smaller. In the measured cell, the relaxed fractional coordinates put every atom within 0.11 Å of its measured place."], "notes_on_the_results": {"notes": ["Relaxed NbO₂: space group I4_1/a, 48 atoms in the primitive cell, 11.41 Å³ per atom, 6.06 g/cm³", "Neighbours: Nb1 has 6 O at 1.91 to 2.13 Å and 1 Nb at 2.64 Å [NbO₆ octahedron, uneven bonds, angles 80 to 100°]. Nb2 has 6 O at 1.91 to 2.15 Å and 1 Nb at 2.64 Å [NbO₆ octahedron, uneven bonds, angles 79 to 98°]. O1 has 3 Nb (1 at 2.00, 1 at 2.03 and 1 at 2.04 Å). O2 has 3 Nb (1 at 1.91, 1 at 2.12 and 1 at 2.14 Å). O3 has 3 Nb (1 at 1.91, 1 at 2.13 and 1 at 2.15 Å). O4 has 3 Nb (1 at 2.00, 1 at 2.03 and 1 at 2.04 Å).", "Formation energy: −2.729 eV per atom, from bcc Nb (space group Im-3m) and O₂ molecules.", "Magnetism: no moments. No lower state with moments came from a search in r²SCAN, or from a start with high spins in HSEsol.", "r²SCAN had relaxed the crystal to 11.76 Å³ per atom.", "Band gap (HSEsol): 1.40 eV, indirect, from a point near k = (0, 0, 0.56) to the zone-boundary point k = (1, 0, 0). The least direct gap is 1.54 eV, at a point near k = (0.5, 0, 0.17). On this structure r²SCAN's gap is 0.67 eV, from a point near k = (0, 0, 0.56) to Γ, and its least direct gap is 0.74 eV. Here k is in the reciprocal axes of the conventional cell."]}, "run_times": {"this_calculation": ["The learned potential PET-MAD, first guess at the structure, which DFT may not use (48 atoms): 16 s on 4 vCPUs (Intel Xeon).", "r²SCAN single point, 5 runs (48 atoms): from 18 s (96 k-points) to 1.7 min (24 k-points, spin-polarised, light settings) on 16 vCPUs, summing to 3.2 min.", "r²SCAN single point, 2 runs (48 atoms): 16 s (24 k-points, light settings) and 21 s (3×3×3 k-mesh) on 4 vCPUs.", "r²SCAN relaxation (48 atoms, 45 k-points, 7 steps): 54 s on 16 vCPUs (AMD EPYC).", "HSEsol single point, 4 runs (48 atoms, 3×3×3 k-mesh): from 2.8 min to 5.5 min (spin-polarised) on 32 vCPUs, summing to 17 min.", "PBEsol+U single point, 2 runs (48 atoms, 3×3×3 k-mesh, spin-polarised): 44 s to 1.7 min each on 16 vCPUs (AMD EPYC).", "HSEsol relaxation (48 atoms, 3×3×3 k-mesh, 7 steps): 13 min on 32 vCPUs (Intel Xeon).", "r²SCAN single point with band energies, 2 runs (48 atoms, 48 k-points): 33 s (bands at 19 k-points) and 41 s (bands at 34 k-points) on 16 vCPUs (AMD EPYC).", "HSEsol single point with band energies, 2 runs (48 atoms, 24 k-points): 95 s (bands at 1 k-point) and 1.8 min (bands at 2 k-points) on 32 vCPUs (AMD EPYC).", "Together these used 20 vCPU-hours."]}}